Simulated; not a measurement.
{"formula": "Li2WSi2O7", "space_group": "P-1", "property": "magnetic ground state among collinear orders", "method": {"name": "r²SCAN+U (U = 3 eV on W)", "program": "dft", "known_error": "On oxides and halides with a U in our tests, it told rightly whether a magnet has a net moment or is an antiferromagnet in 158 of 184, missed measured ordered moments by 0.3 μB on average, and gave an order to 10 of 11 that really have none. Its competing phases and elements may have used any of our builds. Put on one zero, their energies agreed within 0.13 meV per atom in nine of ten, but about one magnetic run in fifty ended in another state."}, "notes": ["The moments are spins alone, and a site's is that within a sphere whose radius is about 0.4 of its atom's shortest bond. That holds only a third to three quarters of a 4d or 5d ion's spin.", "The values with spin–orbit coupling rest on a further run, with no atom moved and the spins started along c. All the others leave it out.", "The gap in r²SCAN+U may be too narrow, but a U on Mo or W can also open a gap in a crystal that is really a metal.", "The magnetic orders were compared without spin–orbit coupling, which is strong on W, and can change which is lowest."], "caution": "Some of these results are doubtful; see the notes after them.", "structure": {"cell": {"a": 5.314, "b": 6.143, "c": 8.604, "alpha": 71.02, "beta": 87.1, "gamma": 85.08}, "sites": [["Li", "2i", 0.1965, 0.0555, 0.3527], ["Li", "2i", 0.2761, 0.199, 0.9689], ["W", "2i", 0.2574, 0.5758, 0.2218], ["Si", "2i", 0.1988, 0.733, 0.8427], ["Si", "2i", 0.2926, 0.2016, 0.6291], ["O", "2i", 0.0859, 0.2965, 0.7389], ["O", "2i", 0.0985, 0.32, 0.1425], ["O", "2i", 0.2177, 0.934, 0.6593], ["O", "2i", 0.2647, 0.8298, 0.9918], ["O", "2i", 0.2606, 0.3182, 0.4337], ["O", "2i", 0.3984, 0.5237, 0.8405], ["O", "2i", 0.4226, 0.813, 0.3089]], "relaxed_in": "r²SCAN+U (U = 3 eV on W)", "starting_structure": "a calculated one from the Alexandria database"}, "values": {"magnetic_order": "antiferromagnetic", "kind_of_order_is_decided_in_this_method": true, "net_moment_μB_per_formula_unit": 0.0, "site_moments_μB": {"W": [0.93, -0.93]}, "with_spin_orbit": {"sizes_of_spin_moments_μB": {"W": 0.91}}, "without_it_on_the_same_k_points": {"sizes_of_spin_moments_μB": {"W": 0.93}}, "list_of_orders": [{"order": "the ground state's order (spins opposed in all of the W–W pairs at 4.79 Å, all at 5.17 Å, all at 5.24 Å and all at 5.91 Å)", "energy_meV_per_magnetic_atom": -0.8}, {"order": "spins opposed in all of the W–W pairs at 4.79 Å, all at 5.17 Å, none at 5.24 Å and all at 5.91 Å", "energy_meV_per_magnetic_atom": -0.7}, {"order": "spins opposed in all of the W–W pairs at 4.79 Å, all at 5.17 Å, all at 5.24 Å and none at 5.91 Å", "energy_meV_per_magnetic_atom": -0.6}, {"order": "spins opposed in none of the W–W pairs at 4.79 Å, all at 5.17 Å, none at 5.24 Å and none at 5.91 Å", "energy_meV_per_magnetic_atom": -0.5}, {"order": "parallel spins", "energy_meV_per_magnetic_atom": 0}]}, "ground_state": {"method": "r²SCAN+U", "program": "dft", "energy_above_hull_meV_per_atom": 65}, "notes_on_the_results": {"notes": ["By their coarse meshes of k-points, the list's energies can be several meV off.", "The lowest orders that were compared lie within 1 meV per magnetic atom of each other, so in this method the crystal would order only below about 10 K, if at all, unless other pairs of spins couple more strongly.", "The lowest calculated mixture of competing phases rests on the fitted energy of W, with which that metal's compounds are usually off by 0.1 eV for each of its atoms, and seldom by over 0.3. Alloys and other metal-rich compounds of W are left out in r²SCAN+U, and one of them might lower the mixture.", "Spins are opposed in all of the W–W pairs at 4.79 Å and in all at 5.17 Å. The spins form alternating (001) layers, 3.6 to 4.5 Å apart.", "This is the lowest state found from 17 collinear starts. The list's distances and energies, per W, are from rougher runs with fewer k-points, on the structure relaxed from parallel spins. With the full k-points, and relaxed only where that promised a gain, this state lies 0.8 meV per W below parallel spins. Relaxing this order promised next to no gain, so its structure is the one to which the parallel start relaxed. The list leaves out further states, from −0.4 up.", "The electrons with a U may settle in several states, and this is the lowest that a search found in this cell."]}}